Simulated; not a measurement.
{"formula": "Ba2SeS", "space_group": "Pmmn", "property": "orbital make-up of the electronic states", "method": {"name": "r²SCAN+rVV10, with Löwdin's projections of the states", "program": "our DFT code", "known_error": "In our tests on 61 crystals, our DFT code and VASP agreed within 0.05 eV on a centre and 1 point on a share nine times in ten, but another choice of orbitals often changes a share by 10 to 60% of itself, and typically moves a centre by 0.1 eV, or by 0.3 for an early metal's d and 0.7 for a metal's p."}, "notes": ["Our DFT code projects the states on free atoms' orbitals, made orthogonal by Löwdin's method, and our own script averages over energy, so counts and shares are approximate.", "A shell's centre is the mean energy of the middle 80% of its filled states, over all its element's atoms, and its marks are the means around their 10% and 90% points. Its count includes its share of the bonds, so a formally empty shell has one too.", "Energies are from the valence-band top, and states are counted down to −17 eV. A shell may have gaps between its marks, so its centre is a mean and needn't be a level. Weight in a distant band can pull a mark far out, and the centre too.", "The shares of the highest filled and the lowest empty state are means over any states that are degenerate with them. Those within 0.3 eV can differ, since a flatter band nearby can outweigh that state.", "The rest of the states lies in shells that aren't named, such as most elements' outer s, or in no orbital, as between the atoms. Most metals' empty p shells aren't projected on, so their neighbours' counts and shares take in part of that weight.", "The empty d shell of Ba is projected on for the shares, and not for the counts.", "The d shell of Ba is wide enough to take in part of the neighbours' states, so its weight in the filled states can be too high.", "These states are calculated without spin–orbit coupling, which would split Ba 5p and Se 4p.", "The remaining notes are on the crystal's structure and ground state.", "The gap in r²SCAN+rVV10 is typically 20 to 30% too narrow, by our tests."], "structure": {"origin_choice": 2, "cell": {"a": 4.592, "b": 6.507, "c": 9.196}, "sites": [["Ba", "2a", 0.25, 0.25, 0.1181], ["Ba", "2a", 0.25, 0.25, 0.632], ["Se", "2b", 0.25, 0.75, 0.6264], ["S", "2b", 0.25, 0.75, 0.1232]], "relaxed_in": "r²SCAN+rVV10", "starting_structure": "a calculated one from the Open Quantum Materials Database"}, "values": {"filled_shells": {"Ba 5p": {"electrons_per_atom": 6.0, "centre_eV": -11.78, "lower_mark_eV": -12.4, "upper_mark_eV": -10.8}, "Se 4p": {"electrons_per_atom": 5.5, "centre_eV": -0.74, "lower_mark_eV": -1.5, "upper_mark_eV": -0.3}, "S 3p": {"electrons_per_atom": 5.5, "centre_eV": -0.94, "lower_mark_eV": -1.5, "upper_mark_eV": -0.4}}, "shares_within_0.3_eV_of_the_valence_band_top_percent": {"Se 4p": 66, "S 3p": 24, "Ba 5d": 7, "the rest": 4}, "shares_within_0.3_eV_of_the_conduction_band_bottom_percent": {"Ba 5d": 96, "Se 4p": 1, "S 3p": 1, "the rest": 2}, "shares_of_the_highest_filled_state_percent": {"Se 4p": 73, "S 3p": 22, "Ba 5d": 1, "the rest": 3}, "shares_of_the_lowest_empty_state_percent": {"Ba 5d": 98, "the rest": 2}}, "ground_state": {"method": "r²SCAN+rVV10", "program": "our DFT code", "energy_above_hull_meV_per_atom": 5, "magnetic_order": "none"}, "notes_on_the_results": {"notes": ["The highest energy at which Ba 5p holds most of the states is −11.55 eV, and the next band begins 0.60 eV above that."]}, "run_times": {"this_property": ["Our DFT code, r²SCAN+rVV10 single point with density of states, 2 runs (8 atoms, 72 k-points, 648-point k-mesh for the density of states): 21 to 23 s each on 16 vCPUs (AMD EPYC).", "Of these, the runs added for the analysis of the shells (methods run: r²SCAN+rVV10) used 5.6 vCPU-minutes.", "Of these, the runs added for the analysis of the band edges (methods run: r²SCAN+rVV10) used 6.1 vCPU-minutes.", "A calculation may also rest on runs that weren't added for it."]}}